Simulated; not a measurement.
{"formula": "Mg2SnS4", "space_group": "Pnma", "property": "point defect", "of": {"defect": "S vacancy", "site": ["S", "8d", 0.1683, 0.5041, 0.2428]}, "method": {"name": "HSE06 supercell at one k-point, with the atoms held where r²SCAN left them after a search in PBEsol, and corrected for its size", "program": "VASP 6.6.1, with our DFT code for the band gap and the permittivities, and pydefect 0.10.1 for the correction", "known_error": "Seven anion vacancies' levels were 0.5 eV from measured ones on average."}, "notes": ["VASP then ran HSE06 on three of the defect's structures and on the perfect cell, with the atoms held. Those are the states that were stable in r²SCAN or might become so, and the hybrid hasn't tested any other charge. The valence-band top is the perfect cell's highest level, moved by r²SCAN's step from its k-point to the true top, and the gap of 3.2 eV is HSE06's by our DFT code. These values leave out spin–orbit coupling, which hardly changes the ground state's gap.", "Only the nearest neighbours are listed, so longer bonds may be left out.", "The remaining notes are on the crystal's structure and ground state.", "The gap in r²SCAN is typically 20 to 30% too narrow, by our tests."], "caution": "Some of these results are doubtful; see the notes after them.", "structure": {"cell": {"a": 13.011, "b": 7.541, "c": 6.242}, "sites": [["Mg", "4a", 0, 0, 0], ["Mg", "4c", 0.2306, 0.25, 0.4987], ["Sn", "4c", 0.41, 0.25, 0.9247], ["S", "4c", 0.0752, 0.25, 0.7511], ["S", "4c", 0.4078, 0.25, 0.3036], ["S", "8d", 0.1683, 0.5041, 0.2428]], "relaxed_in": "r²SCAN", "starting_structure": "a calculated one from the Materials Project"}, "values": {"host_band_gap_eV": 3.24, "stable_charges": [2, 0], "further_charges_may_be_stable": true, "transition_levels": [{"charges": "+2/0", "above_valence_band_eV": 1.13, "below_conduction_band_eV": 2.11}]}, "ground_state": {"method": "r²SCAN", "program": "our DFT code", "energy_above_hull_meV_per_atom": 10, "magnetic_order": "none"}, "notes_on_the_results": {"notes": ["Charges from +2 to 0 were calculated, in a supercell of 56 atoms whose images lie 9.8 Å apart. There, at one mean-value k-point, away from Γ, VASP relaxed ten defect structures with PBEsol, and then, with r²SCAN, the best at each charge that the defect held. A relaxation stops, often at its first step in the second functional, once it is predicted to gain under 4 meV more in the first or 8 meV in the second, and that gain is counted. One that runs out of steps may have up to 50 meV left. The size correction (after Kumagai and Oba) uses a static permittivity of 9.5 to 10.8 by axis. Of three sites it is on the one that is lowest at a charge of +2, by 0.41 and 0.93 eV in PBEsol. Its other charges were started only there, and on another site its levels may differ.", "As the Fermi level rises through the gap, the defect's charge seems to go from +2 to 0. (+2/0) lies 1.13 eV above the valence-band top and 2.11 eV below the conduction-band bottom. It takes more than one electron at once (negative U), and there the charge +1 lies 0.12 eV higher. No negative state was found to be stable in the gap.", "Counting from the valence-band top, the study from r²SCAN's energies, in the same gap, has (+2/0) at 1.07 eV.", "At a charge of +2, one Sn atom nearby moves 1.3 Å away from the site, and then has 5 S at 2.35 to 2.80 Å. At a charge of 0, its nearest Sn (at first 2.40 Å away) moves about 0.55 Å inwards, and its 3 nearest Mg (at first 2.62 to 2.74 Å away) move about 0.3 Å outwards.", "No run was made at a negative charge, since the search stops where PBEsol shows no level of the defect's own for more electrons, so such a state isn't ruled out.", "The study in r²SCAN has these doubts, which the hybrid hasn't tested. A separate search, for the crystal's doping limits, found this defect lower, with a formation energy at the valence-band top of 4.21 eV at a charge of −1 and 7.15 eV at −2, though perhaps on another site. So a stable charge or a level may be missing or wrong here.", "HSE06 often makes so wide a gap too narrow, by a few tenths of an eV or, in the widest, by over 2 eV, so levels may lie further from one edge or both than is given, and one just inside the true gap may be missed."]}, "run_times": {"this_property": ["Our DFT code, r²SCAN single point (28 atoms, 18 k-points): 11 s on 4 vCPUs (AMD EPYC).", "Our DFT code, HSE06 single point (28 atoms, 18 k-points): 98 s on 32 vCPUs (Intel Xeon).", "Our DFT code, r²SCAN single point with band energies (28 atoms, 32 k-points, bands at 4 k-points): 16 s on 4 vCPUs (AMD EPYC).", "Our DFT code, r²SCAN DFPT Γ-point phonons, permittivity and Born charges with their ground state (28 atoms, 24 k-points, further k-points of its own for the field's response): 2.8 min on 16 vCPUs (AMD EPYC).", "pydefect, finite-size charge corrections, 10 runs: 2 to 3 s each on 4 vCPUs, summing to 22 s.", "Its runs, timed or not, include those on the perfect crystal, and the semilocal search for the defect's structures."]}}